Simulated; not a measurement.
{"formula": "ScPtSi2", "space_group": "Pnma", "property": "orbital make-up of the electronic states", "method": {"name": "r²SCAN, with Löwdin's projections of the states", "program": "our DFT code", "known_error": "In our tests on 61 crystals, our DFT code and VASP agreed within 0.05 eV on a centre and 1 point on a share nine times in ten, but another choice of orbitals often changes a share by 10 to 60% of itself, and typically moves a centre by 0.1 eV, or by 0.3 for an early metal's d and 0.7 for a metal's p."}, "notes": ["Our DFT code projects the states on free atoms' orbitals, made orthogonal by Löwdin's method, and our own script averages over energy, so counts and shares are approximate.", "A shell's centre is the mean energy of the middle 80% of its filled states, over all its element's atoms, and its marks are the means around their 10% and 90% points. Its count includes its share of the bonds, so a formally empty shell has one too.", "Energies are from the Fermi level, and states are counted down to −12 eV, or −17 for Sc 3d and Si 3p. A shell may have gaps between its marks, so its centre is a mean and needn't be a level. Weight in a distant band can pull a mark far out, and the centre too.", "Densities of states are of both spins, and are converged to about 5%, except beside narrow peaks and in dips. Those at the Fermi level are averaged over about 0.1 eV, so beside a steep edge they take in its tail.", "The rest of the states lies in shells that aren't named, such as most elements' outer s, or in no orbital, as between the atoms. Most metals' empty p shells aren't projected on, so their neighbours' counts and shares take in part of that weight.", "The d shell of Sc is wide enough to take in part of the neighbours' states, so its weight in the filled states and at the Fermi level can be too high.", "These states are calculated without spin–orbit coupling, which would split Pt 5d."], "structure": {"cell": {"a": 6.355, "b": 4.094, "c": 10.438}, "sites": [["Sc", "4c", 0.1622, 0.25, 0.1954], ["Pt", "4c", 0.1631, 0.25, 0.8833], ["Si", "4c", 0.038, 0.25, 0.6628], ["Si", "4c", 0.3145, 0.25, 0.503]], "relaxed_in": "r²SCAN", "starting_structure": "a calculated one from the Alexandria database"}, "values": {"filled_shells": {"Sc 3d": {"electrons_per_atom": 1.9, "centre_eV": -2.17, "lower_mark_eV": -7.1, "upper_mark_eV": -0.3}, "Pt 5d": {"electrons_per_atom": 8.9, "centre_eV": -4.61, "lower_mark_eV": -6.5, "upper_mark_eV": -2.5}, "Si 3p": {"electrons_per_atom": 2.9, "centre_eV": -3.52, "lower_mark_eV": -7.3, "upper_mark_eV": -0.7}}, "states_at_the_fermi_level_per_eV_per_atom": 0.37, "mean_states_per_eV_per_atom_in_ranges_from_the_fermi_level": {"−1.5 to 0 eV": 0.52, "−0.3 to 0 eV": 0.43, "0 to 0.3 eV": 0.3, "0 to 1.5 eV": 0.27}, "shares_at_the_fermi_level_percent": {"Sc 3d": 38, "Si 3p": 37, "Pt 5d": 14, "the rest": 12}, "states_at_the_fermi_level_per_eV_per_atom_of_its_element": {"Sc 3d": 0.57, "Pt 5d": 0.2, "Si 3p": 0.27}}, "ground_state": {"method": "r²SCAN", "program": "our DFT code", "energy_above_hull_meV_per_atom": 50, "magnetic_order": "none"}, "notes_on_the_results": {"notes": ["Within 1.5 eV of the Fermi level the density of states, per eV and atom and averaged over about 0.1 eV, is highest (0.68) at −0.75 eV. Within 1.5 eV of the Fermi level it is lowest (0.13) at +0.95 eV."]}, "run_times": {"this_property": ["Our DFT code, r²SCAN single point with density of states (16 atoms, 216 k-points, 1,232-point k-mesh for the density of states): 49 s on 16 vCPUs (Intel Xeon)."]}}